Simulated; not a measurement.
{"formula": "InRuF6", "space_group": "R-3", "property": "band gap and magnetic moments under pressure", "method": {"name": "r²SCAN, from cells of slightly less and more volume with the shape and atoms relaxed, at 0 K", "program": "dft", "known_error": "In our tests of r²SCAN on nine mostly stiff crystals without moments, the gap's dE/d ln V was on average 1.0 eV from the measured one and its dE/dP 7 meV per GPa, though a soft crystal's error per GPa can be many times that, and those tests say nothing of a magnet's slopes."}, "notes": ["The remaining notes are on the crystal's structure and ground state.", "r²SCAN can choose the wrong magnetic order, or give one to a crystal that really has none."], "caution": "Some of these results are doubtful; see the notes after them.", "structure": {"cell": {"a": 5.125, "c": 14.162}, "sites": [["In", "3a", 0, 0, 0], ["Ru", "3b", 0, 0, 0.5], ["F", "18f", 0.0106, 0.3561, 0.2488]], "relaxed_in": "r²SCAN", "starting_structure": "a calculated one from the Alexandria database"}, "values": {"gap_slope_with_pressure_meV_per_GPa": -24.5, "gap_slope_with_log_volume_eV": 0.77, "least_direct_gap_slope_with_log_volume_eV": 0.51, "log_moment_slope_with_log_volume": 0.11, "hydrostatic_bulk_modulus_GPa": 31.4}, "ground_state": {"method": "r²SCAN", "program": "dft", "energy_above_hull_meV_per_atom": 28, "band_gap_eV": 0.85, "magnetic_order": "ferromagnetic", "kind_of_order_is_decided_in_this_method": false}, "notes_on_the_results": {"notes": ["With 2% less and more volume (steps of 0.02 in ln V), and the shape and atoms relaxed, in the same magnetic order, the pressure changes by +0.68 and −0.58 GPa, which is a bulk modulus of 31.4 GPa. Each 1% of volume changes a by 0.54% and c by −0.08%.", "The r²SCAN gap changes by −15 meV when squeezed and by +15 meV when stretched, so dE/d ln V is 0.77 eV and dE/dP is −24.5 meV per GPa.", "The least direct gap changes by −10 meV when squeezed and by +10 meV when stretched, so its dE/d ln V is 0.51 eV and its dE/dP is −16.2 meV per GPa.", "The integral of the spin density's size, which is 0.14 μB per atom, changes by −0.22% when squeezed and by +0.23% when stretched, so d ln m/d ln V is 0.11. The net moment doesn't change.", "A slope of under 1 eV in the volume is within the method's error, so even its sign is unsure.", "The remaining notes are on the crystal's structure and ground state.", "The magnetic order is undecided, since the lowest states are too close to rank with confidence.", "Without a U, the gap in r²SCAN of a compound with moments on an open d shell can be several times too narrow.", "The ground state leaves out spin–orbit coupling, which is strong on Ru, and can change or remove the moments, and with them the order and any gap."]}, "run_times": {"this_property": ["r²SCAN relaxation in a fixed cell, 5 runs (8 atoms, 432 k-points, spin-polarised): from 8 s (1 step) to 14 s (4 steps) on 16 vCPUs (AMD EPYC), summing to 59 s.", "r²SCAN single point with band energies, 3 runs (8 atoms, 432 k-points, spin-polarised): from 7 s (bands at 37 k-points) to 8 s (bands at 51 k-points) on 16 vCPUs (AMD EPYC), summing to 23 s.", "Together these used 22 vCPU-minutes."]}}